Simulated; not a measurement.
{"formula": "Pd6ZnSb", "space_group": "P4/mmm", "property": "relaxed structure and formation energy", "method": {"name": "r²SCAN", "program": "dft", "known_error": "On alloys and other crystals with few anions or none in our tests, it missed measured formation enthalpies by 0.05 eV per atom and volumes by 1.5% on average. Its competing phases and elements may have used any of our builds. Put on one zero, their energies agreed within 0.13 meV per atom in nine of ten, but about one magnetic run in fifty ended in another state."}, "notes": ["A learned potential took the relaxation's first steps, and DFT finished it. No distortion of lower symmetry was looked for, except any that an order of spins or orbitals brings, so the crystal may be unstable against one.", "The values with spin–orbit coupling rest on a further run, with no atom moved. All the others leave it out.", "The hull is built from a list of measured and predicted phases of these elements, in the same method. Most of those were relaxed by a learned potential and then loosely by DFT, which in a few left the potential's cell as it was.", "In our tests the cohesive energies of 22 transition metals missed by 0.4 eV per atom on average, and a compound carries its elements' errors in proportion.", "The states at the Fermi level are averaged over about 0.1 eV.", "A label such as Pd1 counts that element's sites, in the structure's order.", "The formation energy is relative to fcc Pd (ferromagnetic in r²SCAN, unlike the real metal; the moments lower that metal by about 10 meV per Pd atom), hcp Zn and rhombohedral Sb."], "values": {"formation_energy_eV_per_atom": -0.367, "energy_above_hull_meV_per_atom": 37, "cohesive_energy_eV_per_atom": 3.94, "band_gap_eV": 0.0, "states_at_fermi_level_per_eV_per_atom": 0.71, "unenhanced_sommerfeld_coefficient_mJ_per_K2_per_mol_of_atoms": 1.68, "density_g_per_cm3": 11.15, "volume_Å3_per_atom": 15.37, "magnetic_order": "none", "formation_energy_with_spin_orbit_eV_per_atom": -0.363, "band_gap_with_spin_orbit_eV": 0.0, "states_at_fermi_level_with_spin_orbit_per_eV_per_atom": 0.69, "dimensions_of_bonding": 3, "is_polar": false, "nearest_neighbours_Å": {"Pd–Pd": 2.74, "Pd–Zn": 2.74, "Pd–Sb": 2.81}, "neighbours": {"Pd1": "8 Pd at 2.74 Å and 4 Zn at 2.81 Å [cuboctahedron]", "Pd2": "4 Sb at 2.81 Å and 8 Pd at 2.82 Å [cuboctahedron]", "Pd3": "8 Pd (2 at 2.74, 4 at 2.81 and 2 at 2.82 Å), 2 Zn at 2.74 Å and 2 Sb at 2.82 Å [cuboctahedron]", "Zn": "12 Pd (8 at 2.74 and 4 at 2.81 Å) [cuboctahedron]", "Sb": "12 Pd (4 at 2.81 and 8 at 2.82 Å) [cuboctahedron]"}, "shortest_distances_of_other_pairs_Å": {"Zn–Sb": 3.91, "Zn–Zn": 3.97, "Sb–Sb": 3.97}, "lowest_mixture_of_other_formulas": [{"formula": "Pd5Sb", "space_group": "C2/m", "share_of_atoms": 0.4, "formation_energy_eV_per_atom": -0.315, "structure_is_by_analogy": true}, {"formula": "Pd2Zn", "space_group": "Pnma", "share_of_atoms": 0.375, "formation_energy_eV_per_atom": -0.48, "structure_is_from": "the Materials Project"}, {"formula": "Pd20Sb7", "space_group": "R-3", "share_of_atoms": 0.225, "formation_energy_eV_per_atom": -0.439, "structure_is_from": "the Materials Project"}], "energy_above_that_mixture_meV_per_atom": 37}, "structure": {"cell": {"a": 3.967, "c": 7.81}, "sites": [["Pd", "1a", 0, 0, 0], ["Pd", "1b", 0, 0, 0.5], ["Pd", "4i", 0, 0.5, 0.2428], ["Zn", "1c", 0.5, 0.5, 0], ["Sb", "1d", 0.5, 0.5, 0.5]], "relaxed_in": "r²SCAN", "before_relaxation": {"source": "a calculated one, made by putting other elements into a structure from the Materials Project or the Crystallography Open Database and relaxing it with the learned potential PET-OMat", "space_group": "P4/mmm", "cell": {"a": 3.986, "c": 7.949}, "sites": [["Pd", "1a", 0, 0, 0], ["Pd", "1b", 0, 0, 0.5], ["Pd", "4i", 0, 0.5, 0.2435], ["Zn", "1c", 0.5, 0.5, 0], ["Sb", "1d", 0.5, 0.5, 0.5]]}}, "notes_on_the_results": {"notes": ["Another structure of this formula, one from Alexandria in space group P4/mmm too but with its atoms arranged differently, lies 6 meV per atom below the crystal. That structure has a formation energy of −0.373 eV per atom and 15.4 Å³ per atom, and is listed with 8 atoms in its primitive cell. On its own mesh of k-points, that structure's gap is zero in r²SCAN.", "No lower state came from starting with parallel or opposed spins."]}, "run_times": {"relaxation_and_ground_state": ["The learned potential PET-MAD, first guess at the structure, which DFT may not use (8 atoms): 17 s on 4 vCPUs (Intel Xeon).", "r²SCAN single point, 12 runs: from 8 s (8 atoms, 294 k-points, light settings) to 34 s (16 atoms, 196 k-points, spin-polarised, light settings) on 4 vCPUs (AMD EPYC), summing to 3.2 min.", "r²SCAN relaxation (8 atoms, 294 k-points, 4 steps): 13 s on 4 vCPUs (AMD EPYC).", "r²SCAN single point with band energies (8 atoms, 384 k-points, bands at 186 k-points): 20 s on 4 vCPUs (AMD EPYC).", "r²SCAN single point with density of states (8 atoms, 144 k-points, 1,152-point k-mesh for the density of states): 17 s on 4 vCPUs (AMD EPYC).", "r²SCAN+SOC single point with density of states (8 atoms, 144 k-points, 1,152-point k-mesh for the density of states): 15 s on 16 vCPUs (AMD EPYC).", "Together these used 21 vCPU-minutes."]}}